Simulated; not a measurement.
{"formula": "Ti4NbCo5", "space_group": "P4/mmm", "property": "electric field gradients and quadrupole couplings", "method": {"name": "r²SCAN", "program": "dft", "known_error": "In our tests on 74 crystals, none a known magnet or with a U, 83 quadrupole couplings lay typically 10% from the measured ones, but small ones can be far off, and in four salts with nearly degenerate d orbitals Fe's Mössbauer splittings were mostly 1.6 to 3 times too large."}, "notes": ["The gradients are for atoms at rest. Vzz is the tensor's principal value of largest size. A coupling is the size of eQVzz/h, for the isotope's tabulated quadrupole moment Q (Stone, IAEA, INDC(NDS)-0833, 2021). A site's number counts its element's sites in the structure's order.", "The gradients are those of the magnetic state, whose order, uneven filling of the orbitals or slight distortion can give a site a gradient or an asymmetry that the structure's symmetry forbids. Where it makes a site's atoms differ, the largest is given. An NQR line leaves out the hyperfine field of that order, which would split it.", "The remaining notes are on the crystal's structure and ground state.", "r²SCAN puts the magnetic metals Cr, Fe and Co too low in energy beside many of their compounds, so one that has been made can seem unstable, most of all where that element is among its competing phases.", "r²SCAN can give a metal moments that are too large, or that the real one lacks, and can choose the wrong order."], "caution": "Some of these results are doubtful; see the notes after them.", "values": {"sites": {"Ti1": {"Vzz_1e21_V_per_m2": -0.38, "asymmetry": 0.0, "isotope": "49Ti", "quadrupole_coupling_size_MHz": 2.26, "highest_NQR_line_MHz": 0.484}, "Ti2": {"Vzz_1e21_V_per_m2": 0.09, "asymmetry": 0.0, "isotope": "49Ti", "quadrupole_coupling_size_MHz": 0.526, "highest_NQR_line_MHz": 0.113}, "Nb": {"Vzz_1e21_V_per_m2": 0.65, "asymmetry": 0.0, "Vzz_axis": "along c", "isotope": "93Nb", "quadrupole_coupling_size_MHz": 5.0, "highest_NQR_line_MHz": 0.834}, "Co1": {"Vzz_1e21_V_per_m2": -0.2, "asymmetry": 0.0, "isotope": "59Co", "quadrupole_coupling_size_MHz": 2.0, "highest_NQR_line_MHz": 0.428}, "Co2": {"Vzz_1e21_V_per_m2": 0.28, "asymmetry": 0.0, "isotope": "59Co", "quadrupole_coupling_size_MHz": 2.89, "highest_NQR_line_MHz": 0.618}, "Co3": {"Vzz_1e21_V_per_m2": -0.69, "asymmetry": 0.0, "isotope": "59Co", "quadrupole_coupling_size_MHz": 7.05, "highest_NQR_line_MHz": 1.51}}}, "structure": {"cell": {"a": 3.005, "c": 15.066}, "sites": [["Ti", "2g", 0, 0, 0.203], ["Ti", "2g", 0, 0, 0.401], ["Nb", "1a", 0, 0, 0], ["Co", "1d", 0.5, 0.5, 0.5], ["Co", "2h", 0.5, 0.5, 0.1074], ["Co", "2h", 0.5, 0.5, 0.3026]], "relaxed_in": "r²SCAN", "starting_structure": "a calculated one from the Alexandria database"}, "ground_state": {"method": "r²SCAN", "program": "dft", "energy_above_hull_meV_per_atom": 3, "magnetic_order": "ferromagnetic"}, "notes_on_the_results": {"notes": ["At Nb, a coarser mesh of k-points changes the gradient by 5%.", "By Löwdin's projections, Nb's d orbitals hold 4.52 electrons, and dxy + dx²−y² − (dxz + dyz)/2 − dz² is 0.00, with z along the axis of Vzz. These counts move charge from anions to cations, so they compare only between sites with like neighbours, and to about 0.03 electron. A positive imbalance makes Vzz more positive, but uneven p orbitals, which aren't counted, often outweigh it.", "At Ti1, Ti2, Co1, Co2 and Co3, a coarser mesh of k-points may change the gradient by up to a quarter, or by 0.04 × 10²¹ V/m² where it is small."]}, "run_times": {"this_property": ["r²SCAN single point with electric field gradients, 2 runs (10 atoms, spin-polarised): 48 s (1,350 k-points) and 71 s (2,888 k-points) on 16 vCPUs (AMD EPYC).", "r²SCAN single point (10 atoms, 768 k-points, spin-polarised): 35 s on 16 vCPUs (AMD EPYC).", "Together these used 41 vCPU-minutes."]}}